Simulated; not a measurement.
{"formula": "Mn2GaGe", "space_group": "I4mm", "property": "a calculation that gave no result", "of": {"calculation": "small strains"}, "method": {"name": "small strains, for the crystal as relaxed in r²SCAN", "program": "The DFT code for the ground state"}, "notes": ["The remaining notes are on the crystal's structure and ground state.", "r²SCAN can give a metal moments that are too large, or that the real one lacks, and can choose the wrong order.", "r²SCAN's large moments on Mn made several metals' volumes over 5% too large in our tests."], "structure": {"cell": {"a": 2.894, "c": 14.995}, "sites": [["Mn", "2a", 0, 0, 0], ["Mn", "2a", 0, 0, 0.3879], ["Ga", "2a", 0, 0, 0.6105], ["Ge", "2a", 0, 0, 0.7773]], "relaxed_in": "r²SCAN", "starting_structure": "a calculated one from the Open Quantum Materials Database"}, "ground_state": {"method": "r²SCAN", "program": "dft", "energy_above_hull_meV_per_atom": 88, "magnetic_order": "ferrimagnetic"}, "notes_on_the_results": {"notes": ["A strained cell's electrons did not reach self-consistency.", "The remaining notes are on the crystal's structure and ground state.", "Its opposed Mn moments are equal, as in an antiferromagnet, and it counts as ferrimagnetic only because no symmetry relates their sites."]}, "run_times": {"this_calculation": ["r²SCAN relaxation in a fixed cell for the elastic constants, 2 runs (4 atoms, 25×25×25 k-mesh, spin-polarised): 6.8 min (4 steps) and 7.5 min (5 steps) on one H100 GPU.", "r²SCAN relaxation in a fixed cell for the elastic constants (4 atoms, 25×25×25 k-mesh, spin-polarised, 4 steps): 8.1 min on 16 vCPUs (AMD EPYC).", "r²SCAN relaxation in a fixed cell for the elastic constants, with its SCF unconverged, 2 runs (4 atoms, 25×25×25 k-mesh, spin-polarised): 4.6 to 12 min each on one H100 GPU.", "r²SCAN relaxation in a fixed cell for the elastic constants, with its SCF unconverged, 2 runs (4 atoms, 25×25×25 k-mesh, spin-polarised): 13 to 27 min each on 16 vCPUs (AMD EPYC).", "Together these used 13 vCPU-hours and 31 min of an H100."]}}